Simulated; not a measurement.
{"formula": "BiSbTe3", "space_group": "R3m", "property": "point defect", "of": {"defect": "interstitial Te"}, "method": {"name": "DD-RSH-CAM supercell at one k-point, with the atoms held where r²SCAN+rVV10 left them after a search in PBEsol, and corrected for its size", "program": "VASP 6.6.1, with our DFT code for the band gap and the permittivities, and pydefect 0.10.1 for the correction", "known_error": "This sort of defect wasn't checked systematically, but donors' levels deeper than 0.1 eV were 0.4 eV from measured ones on average, and anion vacancies' 0.2 eV."}, "notes": ["Those differ slightly, which adds to the error of any difference between the runs, and can by itself fail a check.", "Charges from 0 to −2 were calculated, in a supercell of 50 atoms whose images lie 11.5 Å apart. There, at one mean-value k-point, away from Γ, VASP relaxed nine defect structures with PBEsol, and then, with r²SCAN+rVV10, the best at each charge that the defect held. A relaxation stops, often at its first step in the second functional, once it is predicted to gain under 4 meV more in the first or 8 meV in the second, and that gain is counted. One that runs out of steps may have up to 50 meV left. The size correction (after Kumagai and Oba) uses a static permittivity of 23 to 150 by axis, from our DFT code's perturbation theory with r²SCAN. That functional gives this crystal a direct gap of only 0.51 eV, so the permittivity is a rough one, from a coarse k-mesh that avoids the points of high symmetry.", "Only its likeliest places were calculated, so a lower one may have been missed. Only the nearest neighbours are listed, so longer bonds may be left out.", "The remaining notes are on the crystal's structure and ground state.", "Without spin–orbit coupling, the gap in r²SCAN+rVV10 of a compound of Pb, Bi or Po can be far wider than the real one, as it is in PbTe and Bi₂Te₃.", "With spin–orbit coupling a gap in r²SCAN+rVV10 is usually too narrow, so it needn't be nearer the real one than the gap without."], "caution": "Some of these results are doubtful; see the notes after them.", "values": {"host_band_gap_eV": 0.5, "stable_charges": [0], "further_charges_may_be_stable": true, "transition_levels": []}, "structure": {"cell": {"a": 4.338, "c": 31.251}, "sites": [["Bi", "3a", 0, 0, 0], ["Sb", "3a", 0, 0, 0.2046], ["Te", "3a", 0, 0, 0.3893], ["Te", "3a", 0, 0, 0.6006], ["Te", "3a", 0, 0, 0.8181]], "relaxed_in": "r²SCAN+rVV10", "starting_structure": "a calculated one from the Materials Project"}, "ground_state": {"method": "r²SCAN+rVV10", "program": "our DFT code", "energy_above_hull_meV_per_atom": 2, "magnetic_order": "none"}, "notes_on_the_results": {"notes": ["VASP then ran DD-RSH-CAM on three of the defect's structures and on the perfect cell, with the atoms held. Those are the states that were stable in r²SCAN or might become so, and the hybrid hasn't tested any other charge. The valence-band top is the perfect cell's highest level, moved by r²SCAN's step from its k-point to the true top, and the gap of 0.5 eV is DD-RSH-CAM's by our DFT code. Spin–orbit coupling is left out, and may narrow that gap by up to about 1 eV. DD-RSH-CAM's share of exact exchange falls from 100% at short range to 3% at long range, which is the inverse of the crystal's electronic permittivity, and is half way between at 0.4 Å.", "The defect is neutral at every Fermi level, with no level found in the gap. No positive state was found to be stable in the gap. No negative state was found to be stable in the gap (though the crossing (0/−1) lies only 0.27 eV inside the conduction band).", "Counting from the valence-band top, the study from r²SCAN+rVV10's energies, in HSE06's gap of 0.6 eV, has no level in the gap.", "At a charge of 0, it has 3 Te at 2.74 to 3.24 Å and 1 Sb at 2.81 Å, and one Te atom has moved 1.1 Å away from it.", "No run was made at a positive charge, since the search stops where PBEsol shows no level of the defect's own for more holes, so such a state isn't ruled out. Not every starting structure settled in the search for a distortion that traps a hole at a charge of −2, so a lower state at a charge of −1 may have been missed."]}, "run_times": {"this_property": ["Our DFT code, r²SCAN DFPT permittivity and Born charges with their ground state (5 atoms, 338 k-points, further k-points of its own for the field's response): 64 s on 16 vCPUs (AMD EPYC).", "Our DFT code, RPA@r²SCAN dielectric matrix at one q-point with its ground state (5 atoms, 4 k-points, 708 empty bands, 150 eV screening cutoff): 9 s on 16 vCPUs (AMD EPYC).", "Our DFT code, DD-RSH-CAM single point (5 atoms, 100 k-points): 39 s on 16 vCPUs (AMD EPYC).", "Our DFT code, DD-RSH-CAM's screened stand-in single point with band energies (5 atoms, 100 k-points, bands at 9 k-points): 2.2 min on 16 vCPUs (AMD EPYC).", "Our DFT code, r²SCAN single point, 2 runs (5 atoms): 9 s (64 k-points) and 10 s (338 k-points) on 4 vCPUs.", "Our DFT code, r²SCAN single point with band energies, 4 runs (5 atoms): from 8 s (144 k-points, bands at 14 k-points) to 15 s (144 k-points, bands at 88 k-points) on 4 vCPUs, summing to 39 s.", "Our DFT code, HSE06 single point with band energies (5 atoms, 100 k-points, bands at 9 k-points): 97 s on 16 vCPUs (AMD EPYC).", "Our DFT code, r²SCAN DFPT permittivity and Born charges with their ground state (5 atoms, 50 k-points): 2.5 min on 4 vCPUs (AMD EPYC).", "Our DFT code, r²SCAN DFPT Γ-point phonons with their ground state (5 atoms, 50 k-points): 6.8 min on 4 vCPUs (Intel Xeon 6975P-C).", "pydefect, finite-size charge corrections, 8 runs: 2 s each on 4 vCPUs (Intel Xeon), summing to 16 s.", "Its runs, timed or not, include those on the perfect crystal, and the semilocal search for the defect's structures."]}}